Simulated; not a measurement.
{"formula": "K2Li2TiS4", "space_group": "P4_2/mcm", "property": "electric field gradients and quadrupole couplings", "method": {"name": "r²SCAN", "program": "dft", "known_error": "In our tests on 74 crystals, 83 quadrupole couplings of various elements lay typically 10% from the measured ones, and within 25% four times in five, though small ones can be far off."}, "notes": ["The gradients are for atoms at rest. Vzz is the tensor's principal value of largest size. A coupling is the size of eQVzz/h, for the isotope's tabulated quadrupole moment Q (Stone, IAEA, INDC(NDS)-0833, 2021).", "The remaining notes are on the crystal's structure and ground state.", "The gap in r²SCAN is typically 20 to 30% too narrow, by our tests."], "values": {"sites": {"K": {"Vzz_1e21_V_per_m2": 0.171, "asymmetry": 0.31, "isotope": "39K", "quadrupole_coupling_size_MHz": 0.249, "highest_NQR_line_MHz": 0.127}, "Li": {"Vzz_1e21_V_per_m2": 0.051, "asymmetry": 0.51, "isotope": "7Li", "quadrupole_coupling_size_MHz": 0.049, "highest_NQR_line_MHz": 0.026}, "Ti": {"Vzz_1e21_V_per_m2": 0.008, "asymmetry": 0.0, "Vzz_axis": "along c", "isotope": "49Ti", "quadrupole_coupling_size_MHz": 0.049, "highest_NQR_line_MHz": 0.011}, "S": {"Vzz_1e21_V_per_m2": 1.31, "asymmetry": 0.19, "isotope": "33S", "quadrupole_coupling_size_MHz": 2.2, "highest_NQR_line_MHz": 1.11}}}, "structure": {"cell": {"a": 5.827, "c": 12.797}, "sites": [["K", "4i", 0.2584, 0.2584, 0], ["Li", "4e", 0, 0.5, 0.25], ["Ti", "2b", 0, 0, 0.25], ["S", "8o", 0.2248, 0.2248, 0.3507]], "relaxed_in": "r²SCAN", "starting_structure": "a guess, made by putting other elements into another crystal's structure, and relaxing or resizing it with learned potentials"}, "ground_state": {"method": "r²SCAN", "program": "dft", "energy_above_hull_meV_per_atom": 0, "magnetic_order": "none"}, "run_times": {"this_property": ["r²SCAN single point with electric field gradients (18 atoms, 100 k-points): 15 s on 4 vCPUs (Intel Xeon)."]}}